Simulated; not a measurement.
{"what": "Decomposition of Al(N(CH3)2)2(CH3) in the gas", "formula": "AlC5H15N2", "about": "The first step by which one uncharged molecule falls into two, in the gas, which competes with atomic layer deposition. Routes of several steps, chains of radicals, reactions between molecules and those on surfaces weren't searched, and any of them can be far faster. The molecule is a precursor, a co-reactant or a possible by-product of a cycle that deposits a conductor, and may never have been made. Formulas show which atoms are joined, and no multiple bonds.", "method": {"program": "The DFT code, in Gaussian basis sets, with all electrons and scalar relativity (X2C), but for the values that are marked as in plane waves.", "search": "The learned potential OrbMol-v2 searched each species' shapes, conformers and spins. It also ranked the breaking of every bond outside a ring, and the usual eliminations, in which an atom or group moves through a ring of up to six to another that then leaves. It sought the saddles of up to six with low products. DFT followed the loss of each ligand from a metal, and what the potential found likeliest of the rest. Retro-ene steps, those that break two bonds of a ring, and most within one alkyl group weren't searched.", "structures": "The lowest few forms of each low spin, and the saddles, were relaxed in PBE0-D3(BJ), which also gave the harmonic vibrations. That used x2c-TZVPPall on C and H, and the energies' basis on other atoms.", "energies": "Single points on those structures, each with a search for lower electronic states, in x2c-TZVPPall (quadruple zeta from K on) with added diffuse functions, and with no counterpoise correction. Open shells are unrestricted, and so is a singlet where that lowers it. Each species has the spin that is lowest in ωB97M-V, which is the main method, and a saddle has the molecule's. ωB97M(2) is a double hybrid, which can fail badly for a partly filled d shell.", "CCSD(T)": "On restricted Hartree–Fock orbitals, in x2c-TZVPPall, plus MP2's change on going to x2c-QZVPPall with added diffuse functions. Hf to Hg instead have cc-pwCVTZ-PP and cc-pwCVQZ-PP, with core potentials. The valence is correlated, with any shells just under it. It isn't extrapolated to a complete basis.", "plane_waves": "Four functionals that are used on metals' surfaces are shown for comparison, and enter no rate. They are PAW single points on the same structures and spins, with 10 Å or more between periodic images, and cutoffs centred on 510 or 570 eV. RPBE has no dispersion, and optB88-vdW is close kin to rev-vdW-DF2, so their agreement shows little.", "thermal_terms": "An ideal gas of rigid rotors with unscaled harmonic vibrations, in one conformer. The entropy of modes under about 100 cm⁻¹ is damped by Grimme's formula. All the methods share these terms, and the spin–orbit shift.", "charges_and_bond_orders": "Intrinsic charges come from the DFT code's own form of intrinsic atomic orbitals, and bond orders are Wiberg–Mayer indices in similar orbitals.", "rates": "A channel with a saddle has transition-state theory's rate, with no tunnelling. One without is a rough ceiling, as no path was calculated: the equilibrium constant, times the rate at which its products would rejoin at every collision of hard spheres 5 Å across. That ceiling and kT/h cap every channel. A barrier to rejoining, a change of spin or the need to line up can make the real rate lower by powers of ten. Each is then slowed to 100 Pa of N2 by Lindemann and Hinshelwood's formula, with strong collisions and harmonic states. They're forward rates alone, and an error of 10 kJ/mol changes one 8-fold at 300 °C. The shared entropies' error can be tenfold too, and isn't in the spread."}, "check_against_measurements": "A check on 9 measured activation energies (of β-hydride elimination from alkyls of B, Al and Ga, and of the decay of SiH4, Si2H6 and GeH4) missed its marks, as only 5 gave a saddle in PBE0. With ωB97M-V added for such saddles, 9 of the same cases give one, and ωB97M-V is off by a mean of 10 kJ/mol (6.3%), and most on Si2H6, whose saddle lies under its products. Its changes between like molecules are 83% off, and too few are clear for a verdict. On 36 measured main-group bond enthalpies (nearly all to H, halogens or alkyls, and none of them to Ga or In), ωB97M-V is off by a mean of 10 kJ/mol (3.1%), and passes the marks that were set beforehand. Against 5 measured rates of silanes' and aluminium alkyls' eliminations at high pressure, the rates were off by a mean factor of 18.1 in ωB97M-V, 19.8 in PBE0-D3(BJ) and 86.0 in r²SCAN-D4. As free-energy barriers, in ωB97M-V, 8 differences between them of over 0.2 eV (0.68 on average) were 29% off, and 100% had the right sign. So ωB97M-V missed our pass mark (tenfold, with differences under 50% off and 85% right in sign). No transition metal's rate was checked, nor the slowing at low pressure.", "searched": {"starts_of_the_molecule": 36, "channels_ranked_by_the_learned_potential": 11, "saddles_sought": 4, "saddles_that_it_found": 4}, "channels": [{"reaction": "Al(N(CH3)2)2(CH3) → AlH(N(CH3)2)(CH3) + CH3NCH2", "how": "H moves from C to Al through a ring of 4 atoms, and the bond between that Al and N breaks", "products_less_the_molecule": {"enthalpy_at_298_K_kJ_per_mol": {"ωB97M-V": 167.3, "PBE0-D3(BJ)": 175.7, "r²SCAN-D4": 171.2, "ωB97M(2)": 165.9, "CCSD(T)": 164.8}, "agreement": "They agree on its sign, and span 11 kJ/mol, or 7% of ωB97M-V's.", "the_same_in_plane_waves": {"rev-vdW-DF2": 154.6, "r²SCAN+rVV10": 173.4, "optB88-vdW": 154.9, "RPBE": 122.3}, "PBE0-D3(BJ)_entropy_at_298_K_and_1_bar_J_per_mol_K": 173}, "saddle": {"notes": "It's the lowest of 24 tries with the learned potential, refined in PBE0-D3(BJ). Only the potential's own saddle, which lies close by, was followed downhill to both sides.", "over_the_molecule": {"enthalpy_at_298_K_kJ_per_mol": {"ωB97M-V": 176.0, "PBE0-D3(BJ)": 169.1, "r²SCAN-D4": 159.1, "ωB97M(2)": 180.0, "CCSD(T)": 179.1}, "agreement": "They agree on its sign, and span 21 kJ/mol, or 12% of ωB97M-V's.", "the_same_in_plane_waves": {"rev-vdW-DF2": 153.0, "r²SCAN+rVV10": 158.5, "optB88-vdW": 152.9, "RPBE": 154.8}, "PBE0-D3(BJ)_entropy_at_298_K_and_1_bar_J_per_mol_K": 3}, "in_PBE0-D3(BJ)": {"imaginary_wavenumber_cm⁻¹": 509, "breaking": [{"bond": "C–H", "length_Å": 1.758, "PBE0_order": 0.26}, {"bond": "Al–N", "length_Å": 2.013, "PBE0_order": 0.4}], "forming": [{"bond": "Al–H", "length_Å": 1.708, "PBE0_order": 0.5}], "atoms_Å": "Al 0.000 0.000 0.000; C -0.818 -0.376 -1.728; H -1.872 -0.648 -1.622; H -0.315 -1.193 -2.249; H -0.780 0.503 -2.378; C -1.499 -0.041 1.698; H -1.357 -0.244 2.762; H -0.266 -1.189 1.198; H -2.216 -0.680 1.190; N -1.206 1.122 1.158; C -0.534 2.089 2.008; H 0.309 2.538 1.482; H -0.158 1.647 2.939; H -1.234 2.887 2.267; C 2.503 0.371 1.356; H 2.633 1.282 1.965; H 2.066 -0.395 2.002; H 3.511 0.032 1.077; N 1.681 0.590 0.200; C 2.256 1.542 -0.712; H 2.392 2.538 -0.257; H 1.624 1.671 -1.595; H 3.246 1.218 -1.065"}}, "forward_rate_at_300_°C": {"log10_per_s_in_100_Pa_of_N2": {"ωB97M-V": -2.9, "PBE0-D3(BJ)": -2.2, "r²SCAN-D4": -1.3, "ωB97M(2)": -3.2, "CCSD(T)": -3.2}, "in_ωB97M-V": {"at_high_pressure": {"log10_per_s": -2.9, "Arrhenius_energy_kJ_per_mol": 179, "log10_of_the_prefactor_per_s": 13.4}, "log10_of_the_share_of_10_Pa_of_this_reactant_that_this_step_alone_would_split_at_equilibrium": -1.0}}}, {"reaction": "Al(N(CH3)2)2(CH3) → Al(N(CH3)2)(CH3N)(CH3) + CH3", "how": "a covalent bond breaks", "products_less_the_molecule": {"enthalpy_at_298_K_kJ_per_mol": {"ωB97M-V": 359.7, "PBE0-D3(BJ)": 350.1, "r²SCAN-D4": 322.5, "ωB97M(2)": 367.8, "CCSD(T)": 360.7}, "agreement": "They agree on its sign, and span 45 kJ/mol, or 13% of ωB97M-V's.", "the_same_in_plane_waves": {"rev-vdW-DF2": 353.5, "r²SCAN+rVV10": 324.9, "optB88-vdW": 344.7, "RPBE": 308.6}, "PBE0-D3(BJ)_entropy_at_298_K_and_1_bar_J_per_mol_K": 191}, "ceiling_on_the_forward_rate_at_300_°C": {"log10_per_s_in_100_Pa_of_N2": {"ωB97M-V": -12.9, "PBE0-D3(BJ)": -12.0, "r²SCAN-D4": -9.5, "ωB97M(2)": -13.7, "CCSD(T)": -13.0}, "in_ωB97M-V": {"at_high_pressure": {"log10_per_s": -12.9, "Arrhenius_energy_kJ_per_mol": 356, "log10_of_the_prefactor_per_s": 19.6}, "log10_of_the_share_of_10_Pa_of_this_reactant_that_this_step_alone_would_split_at_equilibrium": -9.4}}}, {"reaction": "Al(N(CH3)2)2(CH3) → Al(N(CH3)2)2 + CH3", "how": "a ligand leaves the metal", "products_less_the_molecule": {"enthalpy_at_298_K_kJ_per_mol": {"ωB97M-V": 367.5, "PBE0-D3(BJ)": 339.5, "r²SCAN-D4": 323.9, "ωB97M(2)": 356.7, "CCSD(T)": 350.4}, "agreement": "They agree on its sign, and span 44 kJ/mol, or 12% of ωB97M-V's.", "the_same_in_plane_waves": {"rev-vdW-DF2": 333.4, "r²SCAN+rVV10": 324.7, "optB88-vdW": 331.7, "RPBE": 306.9}, "PBE0-D3(BJ)_entropy_at_298_K_and_1_bar_J_per_mol_K": 155}, "ceiling_on_the_forward_rate_at_300_°C": {"log10_per_s_in_100_Pa_of_N2": {"ωB97M-V": -15.2, "PBE0-D3(BJ)": -12.7, "r²SCAN-D4": -11.3, "ωB97M(2)": -14.3, "CCSD(T)": -13.7}, "in_ωB97M-V": {"at_high_pressure": {"log10_per_s": -15.2, "Arrhenius_energy_kJ_per_mol": 367, "log10_of_the_prefactor_per_s": 18.2}, "log10_of_the_share_of_10_Pa_of_this_reactant_that_this_step_alone_would_split_at_equilibrium": -10.6}}}, {"reaction": "Al(N(CH3)2)2(CH3) → Al(N(CH3)2)(CH3) + N(CH3)2", "how": "a ligand leaves the metal", "products_less_the_molecule": {"enthalpy_at_298_K_kJ_per_mol": {"ωB97M-V": 391.1, "PBE0-D3(BJ)": 359.5, "r²SCAN-D4": 349.9, "ωB97M(2)": 387.1, "CCSD(T)": 386.1}, "agreement": "They agree on its sign, and span 41 kJ/mol, or 11% of ωB97M-V's.", "the_same_in_plane_waves": {"rev-vdW-DF2": 355.8, "r²SCAN+rVV10": 351.7, "optB88-vdW": 357.4, "RPBE": 312.5}, "PBE0-D3(BJ)_entropy_at_298_K_and_1_bar_J_per_mol_K": 191}, "ceiling_on_the_forward_rate_at_300_°C": {"log10_per_s_in_100_Pa_of_N2": {"ωB97M-V": -15.7, "PBE0-D3(BJ)": -12.9, "r²SCAN-D4": -12.0, "ωB97M(2)": -15.4, "CCSD(T)": -15.3}, "in_ωB97M-V": {"at_high_pressure": {"log10_per_s": -15.7, "Arrhenius_energy_kJ_per_mol": 389, "log10_of_the_prefactor_per_s": 19.7}, "log10_of_the_share_of_10_Pa_of_this_reactant_that_this_step_alone_would_split_at_equilibrium": -10.8}}}], "these_channels_together": {"conditions": "10 Pa of the vapour in 100 Pa of N2. In ωB97M-V at 300 °C the fastest is Al(N(CH3)2)2(CH3) → AlH(N(CH3)2)(CH3) + CH3NCH2, which has the rate of its saddle. It's for single molecules, with no oligomer counted.", "fastest_of_them_at_300_°C": "the same in every method", "log10_of_the_forward_rate_per_s": {"100 °C": {"ωB97M-V": -11.6, "PBE0-D3(BJ)": -10.6, "r²SCAN-D4": -9.2, "ωB97M(2)": -12.2, "CCSD(T)": -12.0}, "200 °C": {"ωB97M-V": -6.3, "PBE0-D3(BJ)": -5.6, "r²SCAN-D4": -4.5, "ωB97M(2)": -6.8, "CCSD(T)": -6.7}, "300 °C": {"ωB97M-V": -2.9, "PBE0-D3(BJ)": -2.2, "r²SCAN-D4": -1.3, "ωB97M(2)": -3.2, "CCSD(T)": -3.2}, "400 °C": {"ωB97M-V": -0.4, "PBE0-D3(BJ)": 0.1, "r²SCAN-D4": 0.9, "ωB97M(2)": -0.8, "CCSD(T)": -0.7}}, "spread_across_methods_in_powers_of_ten": {"100 °C": 2.9, "200 °C": 2.3, "300 °C": 1.9, "400 °C": 1.6}, "°C_at_which_the_forward_rate_reaches_0.01_per_s": {"ωB97M-V": 330, "PBE0-D3(BJ)": 310, "r²SCAN-D4": 275, "ωB97M(2)": 345, "CCSD(T)": 345}, "°C_at_which_Al(N(CH3)2)2(CH3) → AlH(N(CH3)2)(CH3) + CH3NCH2_alone_would_split_1%_of_10_Pa_of_its_reactant_at_equilibrium": {"ωB97M-V": 235, "PBE0-D3(BJ)": 260, "r²SCAN-D4": 245, "ωB97M(2)": 230, "CCSD(T)": 230}}, "species": [{"species": "Al(N(CH3)2)2(CH3)", "spin_in_ωB97M-V": "singlet", "in_PBE0-D3(BJ)": {"ligands": [{"ligand": "CH3", "count": 1, "distances_Å": {"Al–C": [1.952]}, "summed_bond_order": 0.84, "intrinsic_charge_e": -0.38}, {"ligand": "N(CH3)2", "count": 2, "distances_Å": {"Al–N": [1.782]}, "summed_bond_order": 0.87, "intrinsic_charge_e": -0.39}], "centre's_charge_e": {"intrinsic": 1.16, "Bader": 2.38}, "dipole_moment_D": 0.15, "highest_filled_level_eV": -5.85, "orbital_gap_eV": 5.51, "zero_point_energy_kJ_per_mol": 526.1, "entropy_at_298_K_J_per_mol_K": 452, "atoms_Å": "Al 0.000 0.000 0.000; C -0.717 -0.818 -1.621; H -1.726 -0.464 -1.844; H -0.778 -1.905 -1.508; H -0.096 -0.627 -2.498; C -2.261 -0.638 1.549; H -2.244 -1.305 2.423; H -2.416 -1.260 0.664; H -3.143 0.010 1.656; N -1.047 0.131 1.435; C -0.852 0.990 2.574; H 0.016 1.637 2.436; H -0.705 0.422 3.504; H -1.723 1.642 2.732; C 2.452 0.813 1.260; H 2.723 1.873 1.382; H 1.900 0.505 2.149; H 3.391 0.243 1.244; N 1.683 0.582 0.064; C 2.449 0.873 -1.123; H 2.759 1.927 -1.161; H 1.869 0.669 -2.025; H 3.365 0.266 -1.173"}}, {"species": "Al(N(CH3)2)2", "spin_in_ωB97M-V": "doublet", "in_PBE0-D3(BJ)": {"ligands": [{"ligand": "N(CH3)2", "count": 2, "distances_Å": {"Al–N": [1.789]}, "summed_bond_order": 0.92, "intrinsic_charge_e": -0.38}], "centre's_charge_e": {"intrinsic": 0.76, "Bader": 1.62}, "atoms_Å": "Al 0.000 0.000 0.000; C -2.225 0.839 1.603; H -3.264 0.517 1.436; H -2.061 1.750 1.024; H -2.136 1.103 2.666; N -1.280 -0.186 1.235; C -1.411 -1.365 2.055; H -0.659 -2.112 1.786; H -1.284 -1.135 3.123; H -2.399 -1.833 1.939; C 0.889 1.719 -2.081; H 1.839 1.313 -1.725; H 0.797 1.467 -3.147; H 0.951 2.814 -2.011; N -0.213 1.198 -1.311; C -1.487 1.675 -1.792; H -1.624 1.444 -2.858; H -1.582 2.765 -1.682; H -2.311 1.211 -1.247"}}, {"species": "CH3", "spin_in_ωB97M-V": "doublet", "in_PBE0-D3(BJ)": {"bond_lengths_Å": {"C–H": [1.08]}, "atoms_Å": "C 0.000 0.000 0.000; H 0.208 0.568 0.894; H -0.318 -1.029 0.076; H 0.110 0.460 -0.970"}}, {"species": "Al(N(CH3)2)(CH3)", "spin_in_ωB97M-V": "doublet", "in_PBE0-D3(BJ)": {"ligands": [{"ligand": "CH3", "count": 1, "distances_Å": {"Al–C": [1.972]}, "summed_bond_order": 0.88, "intrinsic_charge_e": -0.36}, {"ligand": "N(CH3)2", "count": 1, "distances_Å": {"Al–N": [1.786]}, "summed_bond_order": 0.97, "intrinsic_charge_e": -0.36}], "centre's_charge_e": {"intrinsic": 0.73, "Bader": 1.53}, "atoms_Å": "Al 0.000 0.000 0.000; C -1.667 0.676 0.807; H -1.740 1.760 0.669; H -2.557 0.219 0.373; H -1.672 0.475 1.883; C 1.617 1.657 1.666; H 2.124 2.568 1.318; H 2.178 1.286 2.536; H 0.621 1.942 2.010; N 1.537 0.663 0.623; C 2.841 0.270 0.148; H 2.755 -0.481 -0.641; H 3.397 1.125 -0.261; H 3.453 -0.159 0.954"}}, {"species": "N(CH3)2", "spin_in_ωB97M-V": "doublet", "in_PBE0-D3(BJ)": {"bond_lengths_Å": {"C–H": [1.09, 1.1], "C–N": [1.43]}, "atoms_Å": "C 0.000 0.000 0.000; H 0.303 0.885 -0.580; H 0.842 -0.690 0.051; H -0.813 -0.475 -0.570; N -0.434 0.366 1.310; C -1.540 1.269 1.267; H -2.394 0.826 0.733; H -1.858 1.538 2.274; H -1.280 2.189 0.720"}}, {"species": "Al(N(CH3)2)(CH3N)(CH3)", "spin_in_ωB97M-V": "doublet", "in_PBE0-D3(BJ)": {"ligands": [{"ligand": "CH3", "count": 1, "distances_Å": {"Al–C": [1.947]}, "summed_bond_order": 0.84, "intrinsic_charge_e": -0.37}, {"ligand": "CH3N", "count": 1, "distances_Å": {"Al–N": [1.753]}, "summed_bond_order": 0.96, "intrinsic_charge_e": -0.38}, {"ligand": "N(CH3)2", "count": 1, "distances_Å": {"Al–N": [1.777]}, "summed_bond_order": 0.86, "intrinsic_charge_e": -0.4}], "centre's_charge_e": {"intrinsic": 1.15, "Bader": 2.38}, "atoms_Å": "Al 0.000 0.000 0.000; C 0.097 1.578 -1.136; H -0.524 2.390 -0.747; H 1.119 1.953 -1.216; H -0.257 1.361 -2.148; C 2.566 -1.197 1.354; H 3.090 -0.559 2.080; H 2.256 -2.095 1.917; H 3.284 -1.554 0.602; N 1.423 -0.615 0.818; C -1.665 -2.019 1.113; H -0.697 -2.306 1.531; H -2.352 -1.847 1.954; H -2.053 -2.880 0.550; N -1.534 -0.851 0.282; C -2.790 -0.436 -0.287; H -3.530 -0.191 0.489; H -3.233 -1.221 -0.917; H -2.662 0.452 -0.911"}}, {"species": "AlH(N(CH3)2)(CH3)", "spin_in_ωB97M-V": "singlet", "in_PBE0-D3(BJ)": {"ligands": [{"ligand": "CH3", "count": 1, "distances_Å": {"Al–C": [1.951]}, "summed_bond_order": 0.85, "intrinsic_charge_e": -0.38}, {"ligand": "N(CH3)2", "count": 1, "distances_Å": {"Al–N": [1.775]}, "summed_bond_order": 0.95, "intrinsic_charge_e": -0.37}, {"ligand": "H", "count": 1, "distances_Å": {"Al–H": [1.587]}, "summed_bond_order": 0.91, "intrinsic_charge_e": -0.24}], "centre's_charge_e": {"intrinsic": 0.98, "Bader": 2.3}, "atoms_Å": "Al 0.000 0.000 0.000; C -1.325 -0.964 1.060; H -0.877 -1.415 1.950; H -2.119 -0.298 1.409; H -1.796 -1.767 0.488; C 0.690 1.790 2.099; H 1.617 1.718 2.685; H 0.362 2.838 2.142; H -0.068 1.185 2.601; N 0.885 1.349 0.741; C 1.881 2.131 0.051; H 1.603 3.193 0.007; H 2.007 1.776 -0.974; H 2.858 2.072 0.550; H 0.373 -0.317 -1.510"}}, {"species": "CH3NCH2", "spin_in_ωB97M-V": "singlet", "in_PBE0-D3(BJ)": {"bond_lengths_Å": {"C–H": [1.09, 1.1], "C–N": [1.26, 1.44]}, "atoms_Å": "C 0.000 0.000 0.000; H 0.490 0.944 -0.275; H -1.029 0.052 0.350; N 0.572 -1.117 -0.072; C 1.933 -1.149 -0.540; H 2.561 -1.608 0.227; H 1.991 -1.792 -1.421; H 2.336 -0.158 -0.790"}}], "relaxed_again_in_plane_waves": {"method": "From the same search, relaxed in rev-vdW-DF2 with the spin held, and with vibrations by finite differences. Its entropy is harmonic, at 1 bar, with softer modes raised to 50 cm⁻¹.", "species": [{"species": "Al(N(CH3)2)2(CH3)", "in_rev-vdW-DF2": {"spin": "singlet", "entropy_at_298_K_J_per_mol_K": 463, "wavenumbers_cm⁻¹_(imaginary_as_negative)": "30 57 66 122 125 154 183 193 233 237 250 267 287 295 356 372 521 625 646 684 718 982 986 1056 1057 1082 1083 1129 1130 1155 1162 1194 1261 1267 1395 1399 1407 1410 1420 1424 1426 1429 1431 1442 1455 1455 1473 1474 2851 2852 2856 2861 2874 2876 2886 2887 2938 2994 2999 3002 3006 3015 3019"}}]}, "run_times": ["search over shapes, conformers and spins, with the learned potential OrbMol-v2, 8 runs (4 to 23 atoms): 14 to 165 s each on 4 vCPUs (AMD EPYC, Intel Xeon).", "rev-vdW-DF2 relaxations and vibrations in plane waves, in the DFT code (23 atoms): 1,625 s on 8 vCPUs (AMD EPYC).", "single points in four functionals in plane waves, in the DFT code, in which at least one calculation stopped for want of memory, 2 runs (23 atoms): 53 to 108 s each on 8 vCPUs (AMD EPYC).", "single points in four functionals in plane waves, in the DFT code, 2 runs (23 atoms): 78 to 143 s each on 16 vCPUs (AMD EPYC).", "PBE0-D3(BJ) relaxations and vibrations, in the DFT code, 3 runs (19 to 23 atoms): 125 to 202 s each on 8 vCPUs (AMD EPYC).", "single points in four functionals, with PBE0's charges and bond orders, in the DFT code, 4 runs (19 to 23 atoms): 67 to 151 s each on 8 vCPUs (AMD EPYC).", "survey of the ways to fall apart, with the learned potential OrbMol-v2 (23 atoms): 111 s on 4 vCPUs (AMD EPYC).", "CCSD(T) in a triple-zeta basis, and MP2 in a quadruple-zeta one, in the DFT code, 3 runs (19 to 23 atoms): 227 to 1,185 s each on 32 vCPUs (AMD EPYC).", "CCSD(T) in a triple-zeta basis, and MP2 in a quadruple-zeta one, in the DFT code, 3 runs (14 to 19 atoms): 44 to 1,501 s each on 16 vCPUs (AMD EPYC).", "single points in four functionals in plane waves, in the DFT code, 8 runs (4 to 23 atoms): 67 to 389 s each on 8 vCPUs (AMD EPYC).", "PBE0-D3(BJ) relaxations and vibrations, in the DFT code, 5 runs (4 to 15 atoms): 8 to 183 s each on 4 vCPUs (AMD EPYC).", "single points in four functionals, with PBE0's charges and bond orders, in the DFT code, 5 runs (4 to 15 atoms): 8 to 106 s each on 4 vCPUs (AMD EPYC).", "CCSD(T) in a triple-zeta basis, and MP2 in a quadruple-zeta one, in the DFT code (4 atoms): 4 s on 4 vCPUs (AMD EPYC).", "CCSD(T) in a triple-zeta basis, and MP2 in a quadruple-zeta one, in the DFT code, 2 runs (8 to 9 atoms): 12 to 25 s each on 8 vCPUs (AMD EPYC).", "CCSD(T) in a triple-zeta basis, and MP2 in a quadruple-zeta one, in the DFT code, in which at least one calculation stopped for want of memory (19 atoms): 143 s on 16 vCPUs (AMD EPYC).", "search for a saddle point, with the learned potential OrbMol-v2, 4 runs (23 atoms): 467 to 835 s each on 4 vCPUs (AMD EPYC).", "PBE0-D3(BJ) saddle search and vibrations, in the DFT code (23 atoms): 121 s on 8 vCPUs (AMD EPYC)."]}